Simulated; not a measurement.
{"formula": "CrNi6Zn", "space_group": "P4/mmm", "property": "phonon-limited electrical resistivity", "method": {"name": "An attempt at harmonic phonons and their coupling to each spin's electrons by linear response in PBEsol, without spin–orbit coupling, and then at the Boltzmann equation with the spins held as they came out, whose result our own script scales to the converged plasma energies", "program": "dft"}, "notes": ["Magnons and disorder of the spins are left out. They add to the resistivity and mix the two spins' currents, the more so the nearer the ordering temperature is, which isn't calculated here.", "These numbers are for spins that are held in order, which can itself make directions differ. If the real crystal orders only below 300 K, or not at all, then at 300 K its current isn't polarised, and any disordered moments may scatter more than the phonons do.", "It's in PBEsol since we don't run r²SCAN's linear response on magnets.", "The remaining notes are on the crystal's structure and ground state.", "r²SCAN puts the magnetic metals Cr, Fe and Co too low in energy beside many of their compounds, so one that has been made can seem unstable, most of all where that element is among its competing phases.", "r²SCAN can give a metal moments that are too large, or that the real one lacks, and can choose the wrong order."], "caution": "Some of these results are doubtful; see the notes after them.", "values": {"resistivity_300K_microohm_cm": null}, "structure": {"cell": {"a": 3.529, "c": 7.024}, "sites": [["Cr", "1a", 0, 0, 0], ["Ni", "1c", 0.5, 0.5, 0], ["Ni", "1d", 0.5, 0.5, 0.5], ["Ni", "4i", 0, 0.5, 0.2479], ["Zn", "1b", 0, 0, 0.5]], "relaxed_in": "r²SCAN", "starting_structure": "a calculated one from the Alexandria database"}, "ground_state": {"method": "r²SCAN", "program": "dft", "energy_above_hull_meV_per_atom": 2, "magnetic_order": "ferrimagnetic"}, "notes_on_the_results": {"notes": ["No value is given. PBEsol loses or turns 65% of its moments, so the response would be of another state than the ground state's. Either state may be the real one.", "The run's numbers follow all the same. They may be far off.", "The DFT code relaxed the crystal again in PBEsol, starting from the ground state's magnetic order, where its volume is 2.4% smaller. The moments within its atoms' spheres are 70% below the ground state's, and its net moment is 0.48 μB per formula unit, against the ground state's 0.57. Linear response gave its harmonic phonons and their coupling to each spin's electrons, on a mesh that stands for a supercell 13 Å wide.", "With the spins held as they came out, the Boltzmann equation gives a perfect crystal 27.9 μΩ cm from phonons at 300 K, as the inverse of its mean conductivity. It is 24.6 in the plane of a and b, and 38.6 along c. The mean free path, weighted by the current, is 11.0 nm.", "Carriers, in PBEsol: those of the majority spin have a plasma energy of 2.05 eV and 0.67 states per eV per atom, with λ = 0.29 and λ_tr = 0.35. Those of the minority have a plasma energy of 1.62 eV and 0.22 states per eV per atom, with λ = 0.073 and λ_tr = 0.10. λ_tr counts each collision by how much it turns the current.", "By Ziman's formula, each spin's conductivity goes as its plasma energy squared over λ_tr. If only phonons scatter, and no collision flips a spin, the current's spin polarisation is then −35% in the mean over directions, and runs from −50% to −31% with the direction.", "By Drude's formula, the resistivity is scaled from the plasma energies on the Fermi surface's mesh to the converged ones. On half as many points along each axis of that mesh, it differs by up to 1%. For any spin that carries much of the current, the full mesh's density of states is within 3% of the converged one. The phonons' own mesh wasn't refined. At q = (0, 0, 0.5), q = (0.5, 0, 0), q = (0.5, 0, 0.5) and q = (0.5, 0.5, 0) in the reciprocal axes of the cell that is given, where a distortion would double the primitive cell, the phonons are merely interpolated, so an instability there could be missed."], "on_the_method": {"known_error": "It leaves out magnons and disorder of the spins, and in our tests it gave 0.24 to 0.79 times the measured resistivities of seven magnets that are ordered at 300 K, and Fe's current a polarisation of 21%, against 77% measured in a film (arXiv:2412.20531). Those runs had passed the checks that this one failed."}}, "run_times": {"this_property": ["PBEsol single point, 2 runs (8 atoms, spin-polarised): 7 s (100 k-points) and 22 s (980 k-points) on 4 vCPUs (Intel Xeon).", "PBEsol relaxation (8 atoms, 432 k-points, spin-polarised, 5 steps): 24 s on 4 vCPUs (Intel Xeon).", "PBEsol DFPT electron–phonon coupling with its ground state and Boltzmann resistivity (8 atoms, 486 k-points, 18-point q-mesh, 9,216-point fine k- and q-mesh, spin-polarised): 61 min on 60 vCPUs (Intel Xeon).", "Together these used 61 vCPU-hours."]}}